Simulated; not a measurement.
{"step": "CH3C* → CH3* + C*", "face": "Ir(100)", "about": "Part of a network of reactions for the thermal atomic layer deposition of Ir on itself. The slab was cut from the crystal at rev-vdW-DF2's lattice (a = 3.859 Å), and is 7.7 Å thick, with its lowest 60% of atoms held. In rev-vdW-DF2 its surface energy is 22% above that of the lowest face that was tried, (111). In rev-vdW-DF2's tests of this slab with Cl, CO and an adatom, a finer k-mesh than the energies' moved an energy of adsorption by up to 0.009 eV (0.5%), a wider cell (where the site was the same) by 0.02 eV (0.9%), and more held layers by 0.06 eV (3.3%), where the percentages are of those energies' mean size. This face is as it was cut. A real clean Ir(100) takes on a denser, nearly hexagonal top layer, which many adsorbates undo, and which wasn't calculated.", "method": "Plane-wave PAW DFT in our DFT code. rev-vdW-DF2 made the structures and vibrations, from starts that learned potentials proposed, and r²SCAN+rVV10, optB88-vdW and RPBE are single points on those structures. optB88-vdW is close kin to rev-vdW-DF2, so their agreement shows little, and RPBE has no dispersion, so it binds large fragments too weakly. A star marks what is adsorbed. Each fragment is alone in its cell on a clean face, where a film that grows is crowded and rough. Energies are electronic, with no zero-point energy unless they say so. The slab is Ir80, with its lowest 48 atoms held, in a cell of 1.19 nm² by 25 Å, with a dipole correction. Its k-mesh is 2×2 shifted for structures and 3×3 shifted for energies, which are extrapolated from a Gaussian smearing of 0.2 eV. Each energy had a search for lower electronic states. rev-vdW-DF2's also tested for a magnet, and the other methods have spin only where it found one. Wavenumbers are with the slab held still, so by the reduced mass the stretch of a bond to one of its atoms is too low, by up to about half where that atom is much the lighter. Reactants and products are each at their lowest found, and apart, from runs that aren't among those timed here. Atoms count as bonded within 1.22 times the sum of their covalent radii plus 0.1 Å, and hollows of different stacking aren't told apart.", "search": "The learned potential PET-MAD began 18 scans and 40 guesses with the bonds half made, and refined the lowest, which it also tried at 24 other places. Another learned potential climbed from 32 copies of the lowest tops. DFT tried 2 of the lowest paths, and a lower one may exist. Moves between sites and conformers are taken to be faster than the step. One calculator jumped between all these structures, which is the likely cause of any warning on its trajectory's energy.", "known_errors": ["Against 15 barriers of small molecules on Ru, Rh, Ir and NiAl, derived from measurements (three are those of functionals that match molecular beams, one of them RPBE), the mean absolute error was 0.41 eV (46% of the mean size) in rev-vdW-DF2, 0.50 (55%) in r²SCAN+rVV10, 0.35 (39%) in optB88-vdW and 0.16 (18%) in RPBE. On average rev-vdW-DF2 put the 7 from the gas 0.56 eV (77%) too low, the 5 splittings on the surface 0.29 eV (31%) too low and the 3 recombinations 0.28 eV (22%) too high. In rev-vdW-DF2, 29 differences between them of over 0.2 eV (0.87 on average) were 58% off, and 86% had the right sign. So rev-vdW-DF2 missed our pass mark (0.2 eV and 25%, with differences under 50% off and 85% right in sign). RPBE met it. Trends between faces are barely tested. No measured case had a halogen, a precursor or a large ligand, or was on Mo or a silicide.", "A random 162 steps were searched again on PET-MAD alone, about three times as hard and from another seed. In rev-vdW-DF2 its top was over 0.1 eV lower (about 14% of a typical barrier) in 24, and that much higher in 11. Only 10 of the lower ones were converged saddles that lead to the products, and those were at most 0.5 eV lower.", "As a test of the program alone, VASP made r²SCAN+rVV10 single points on the same structures for 1099 steps of smaller fragments without spin. Its barriers differed from our DFT code's by a mean 0.004 eV (0.6% of their mean size), and by at most 0.03."], "outcome": "The top is a saddle that was converged on DFT's forces, with a negative curvature along its mode. DFT relaxations from its two sides gave the structures before and after it. Those could stop at 0.05 eV/Å, so either may be a shelf and no true minimum.", "top_above_the_reactants_eV": {"rev-vdW-DF2": 1.44, "r²SCAN+rVV10": 1.47, "optB88-vdW": 1.47, "RPBE": 1.51, "range": "0.07 eV, 5% of their mean size (0.03 eV without RPBE)"}, "reaction_energy_eV": {"rev-vdW-DF2": 0.39, "r²SCAN+rVV10": 0.27, "optB88-vdW": 0.45, "RPBE": 0.52, "range": "0.25 eV, 61% of their mean size (0.18 eV without RPBE)", "signs": "agree"}, "rates": {"about": "By transition-state theory, at kT/h over the highest in free energy of the top and the two sides, with no tunnelling, diffusion or count of equivalent paths. Where two fragments meet, a constant is per site, and is to be multiplied by both coverages. The adsorbate's atoms vibrate harmonically on a rigid slab, with imaginary modes and those under 50 cm⁻¹ raised to that, which understates the entropy of what is loosely bound.", "°C": [200, 300, 400], "forward": {"rev-vdW-DF2_zero_point_change_to_the_top_eV": -0.07, "rev-vdW-DF2_prefactor_over_the_top_at_300_°C_per_s": "3.2e+12", "log10_rate_constant_per_s": {"rev-vdW-DF2": [-2.2, 0.4, 2.3], "r²SCAN+rVV10": [-2.5, 0.2, 2.1], "optB88-vdW": [-2.5, 0.2, 2.0], "RPBE": [-2.9, -0.2, 1.8], "range": [0.7, 0.6, 0.5], "range_without_RPBE": [0.3, 0.2, 0.3]}}, "backward": {"rev-vdW-DF2_zero_point_change_to_the_top_eV": 0.03, "rev-vdW-DF2_prefactor_over_the_top_at_300_°C_per_s": "1.4e+13", "log10_rate_constant_per_s": {"rev-vdW-DF2": [1.5, 3.6, 5.1], "r²SCAN+rVV10": [0.0, 2.3, 4.0], "optB88-vdW": [1.9, 3.9, 5.3], "RPBE": [2.3, 4.2, 5.6], "range": [2.3, 1.9, 1.6], "range_without_RPBE": [1.9, 1.6, 1.3]}}}, "in_rev-vdW-DF2": {"apart": {"CH3C*": "C to 4 Ir", "CH3*": "C to 2 Ir; H to 1 Ir", "C*": "C to 4 Ir"}, "along_the_path": {"before": {"eV_against_the_top_on_the_structures_mesh": -1.41, "parting_C1–C2_Å": 1.51, "bonded": "C to 4 Ir"}, "top": {"eV_against_the_top_on_the_structures_mesh": 0.0, "parting_C1–C2_Å": 1.96, "bonded": "C to 4 Ir; C to 1 Ir"}, "after": {"eV_against_the_top_on_the_structures_mesh": -0.86, "parting_C1–C2_Å": 3.07, "bonded": "C to 5 Ir; C to 1 Ir"}}, "at_the_top": {"bonds_to_the_slab_Å": {"C1–Ir(s)": [2.01, 2.09, 2.09, 2.14], "C2–Ir(s)": [2.3]}, "own_bonds_Å": {"C2–H3": 1.1, "C2–H4": 1.1, "C2–H5": 1.09}, "bader_charge_e": -0.42, "bader_charges_e": {"C1": -0.5, "C2": -0.15, "H3": 0.09, "H4": 0.07, "H5": 0.07}, "work_function_eV": {"clean": 5.81, "with_it": 5.33}, "d_band_centre_of_the_bonded_atoms_when_clean_eV": -2.02, "largest_move_of_a_slab_atom_Å": 0.18, "wavenumbers_cm-1": "397i 117 172 271 353 403 534 706 767 1151 1365 1373 2949 3018 3087", "structure_Å": "C1 0.00 0.00 0.81; C2 -0.85 -0.85 2.35; H3 -0.17 -0.14 2.84; H4 -1.87 -0.58 2.62; H5 -0.53 -1.87 2.63; Ir(s) -1.34 -1.35 0.17; Ir(s) -1.31 1.44 0.04; Ir(s) 1.44 -1.31 0.04; Ir(s) 1.42 1.42 0.07"}}, "run_times": ["a search for a fragment's poses with the learned potential PET-MAD (85 atoms): 179 s on 16 vCPUs (AMD EPYC).", "a search for a step's saddles with the learned potential PET-MAD (85 atoms): 757 s on 16 vCPUs (Intel Xeon).", "rev-vdW-DF2 search for a saddle and its ends in our DFT code, with the learned potential PET-MAD choosing the steps (85 atoms): 946 s on 16 vCPUs (Intel Xeon).", "rev-vdW-DF2 relaxation of a slab in our DFT code (80 atoms): 58 s on 16 vCPUs (Intel Xeon).", "rev-vdW-DF2 single point on a slab in our DFT code, with a search for lower electronic states, 3 runs (80 to 85 atoms): 29 to 641 s each on 16 vCPUs (AMD EPYC).", "r²SCAN+rVV10 single point on a slab in our DFT code, with a search for lower electronic states, 2 runs (80 to 85 atoms): 193 to 223 s each on 16 vCPUs (AMD EPYC).", "optB88-vdW single point on a slab in our DFT code, with a search for lower electronic states, 2 runs (80 to 85 atoms): 49 to 72 s each on 16 vCPUs (AMD EPYC).", "RPBE single point on a slab in our DFT code, with a search for lower electronic states, 2 runs (80 to 85 atoms): 55 to 56 s each on 16 vCPUs (AMD EPYC, Intel Xeon).", "searches for saddles and their ends with a learned potential, and not DFT (85 atoms): 23 s on one shared H100.", "rev-vdW-DF2 force constants of an adsorbate by finite differences in our DFT code (85 atoms): 2,379 s on 16 vCPUs (Intel Xeon)."]}